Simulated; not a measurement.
{"formula": "Ga2TiF6", "space_group": "P-3m1", "property": "band gap under pressure", "method": {"name": "r²SCAN+U+rVV10 (U = 1.4 eV on Ti), from cells of slightly less and more volume with the shape and atoms relaxed, at 0 K", "program": "dft", "known_error": "In our tests of r²SCAN on nine mostly stiff crystals without moments, the gap's dE/d ln V was on average 1.0 eV from the measured one and its dE/dP 7 meV per GPa, though a soft crystal's error per GPa can be many times that."}, "notes": ["Its molecules, chains or layers are only weakly bound to one another, so the modulus, and any slope per GPa, is rough.", "The remaining notes are on the crystal's structure and ground state.", "In our tests on five chlorides and bromides, the gap in r²SCAN with a U was up to 1.5 eV too narrow. We have tested no fluoride, whose gap may be several eV too narrow."], "caution": "Some of these results are doubtful; see the notes after them.", "values": {"gap_slope_with_pressure_meV_per_GPa": null, "gap_slope_with_log_volume_eV": null, "least_direct_gap_slope_with_log_volume_eV": null, "hydrostatic_bulk_modulus_GPa": 20.3}, "structure": {"cell": {"a": 5.381, "c": 5.969}, "sites": [["Ga", "2d", "1/3", "2/3", 0.4153], ["Ti", "1a", 0, 0, 0], ["F", "6i", 0.1635, 0.8365, 0.1825]], "relaxed_in": "r²SCAN+U+rVV10 (U = 1.4 eV on Ti)", "starting_structure": "a calculated one from the Alexandria database"}, "ground_state": {"method": "r²SCAN+U+rVV10", "program": "dft", "energy_above_hull_meV_per_atom": 181, "band_gap_eV": 0.7, "magnetic_order": "none"}, "notes_on_the_results": {"notes": ["With 2% less and more volume (steps of 0.02 in ln V), and the shape and atoms relaxed, the pressure changes by +0.44 and −0.37 GPa, which is a bulk modulus of 20.3 GPa. Each 1% of volume changes a by 0.18% and c by 0.64%.", "The r²SCAN+U+rVV10 gap changes by −26 meV when squeezed and by +36 meV when stretched. Those make no single slope. The squeezed side alone gives a dE/d ln V of 1.28 eV and the stretched side 1.80, and neither counts as a result.", "The least direct gap changes by −20 meV when squeezed and by +29 meV when stretched. Those make no single slope. The squeezed side alone gives a dE/d ln V of 0.98 eV and the stretched side 1.47, and neither counts as a result.", "Its elastic constants didn't settle whether the structure is mechanically stable, and these results are for it with its symmetry kept.", "The remaining notes are on the crystal's structure and ground state.", "The crystal's relaxation moved far from the starting structure."]}, "run_times": {"this_property": ["r²SCAN+U+rVV10 relaxation in a fixed cell, 5 runs (9 atoms, 336 k-points): from 4 s (1 step) to 10 s (4 steps) on 16 vCPUs (AMD EPYC), summing to 35 s.", "r²SCAN+U+rVV10 single point with band energies, 3 runs (9 atoms, 336 k-points): from 11 s (bands at 26 k-points) to 12 s (bands at 46 k-points) on 4 vCPUs (AMD EPYC), summing to 34 s.", "Together these used 12 vCPU-minutes."]}}